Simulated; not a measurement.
{"film": "amorphous In–Zn oxide (In:Zn = 5:1)", "defect": "one added H", "method": "Plane-wave PAW DFT in VASP 6.6.1, with the potentials In_d, Ga_d_GW, Zn, O and H, at 450 eV, in a periodic amorphous cell of about 72 metal atoms, made self-consistent at the one k-point (¼, ¼, ¼). Each run begins with a rough one in PBEsol, which in a charged cell gives a BRMIX warning, as it starts from neutral atoms. Every run is a single point at a structure that r²SCAN relaxed in our DFT code, in a cell that a learned potential had quenched. A defect's structure is a minimum from a search about one site. It needn't be the lowest there, nor its charge the stable one. The cell has one defect for about 100 O, and a uniform background cancels any charge. Its O are matched to the perfect film's by the least movement, which also names any vacant site, and a distance from the defect is from the nearest of that site and its H. r²SCAN and LAK are meta-GGAs, and HSE06 is a screened hybrid. A shift is a core electron's binding energy, as XPS sees it, less its element's mean in the perfect cell. An initial-state shift has no hole, and is that of the depth of r²SCAN's 1s level, for the metals too. A shift with the hole comes from the cost in total energy of taking an electron from one atom's O 1s, In 3d, Ga 2p or Zn 2p shell and out of the cell, while the valence electrons relax, without spin, and the atoms and the other core electrons are held. That cost less the 1s level's depth is set against its mean over eight O, or two atoms of that metal, drawn at random from the perfect cell, and the difference is added to the initial-state shift. A defect's cell is aligned with the perfect one on the levels of the half of the atoms that lie furthest from the defect. The atoms described are any hydroxyl's O, the nearest metal to any H on metal and, where electrons are trapped, the nearby metal or pair of metals whose spheres gain most s electrons in r²SCAN. Beside an H, those must also match the metals that hold the electrons in our DFT code. If that leaves no O or no metal, the most changed one is added, which is that within 4 Å whose 1s level the defect moves most, up or down. In, Ga and Zn count as bonded to O within 2.65, 2.35 and 2.5 Å, and to H within 2.45, 2.2 and 2.25, and H to O within 1.3.", "film's_making": "The film is modelled by 7 cubic, periodic and stoichiometric cells of 174 atoms, with no surface and no hydrogen of their own. A learned potential cooled each from a melt, at 30 K/ps from 1,900 to 700 K, at no pressure. Most compositions were cooled more slowly, but those like this one then tend to crystallise. 1 more of this film's cells was dropped for beginning to crystallise. r²SCAN relaxed the cells to zero pressure, though a cube keeps a shear stress of about 1 GPa, and aged them: it put a vacancy (neutral, and +2) or a proton at each O, or a hydride beside each metal atom, relaxed, undid that and relaxed again, and kept any form that was over 0.04 eV lower with no O–O or metal–metal bond. A wider search can still find lower ones. A sputtered or ALD film isn't made so, and its structure may differ.", "known_errors": "An initial-state shift can have the wrong sign beside a defect: in our first 450 or so defects, r²SCAN's hole added 0.4 to 1.0 eV at a hydroxyl, and took 0.3 to 1.0 eV from a metal with trapped electrons, 0.2 ± 0.1 from a hydride's metal and 0.1 ± 0.2 from an O beside a vacancy. Beside a charged defect that was alone, with no free carriers, the shifts would be roughly 0.2 eV higher for each positive charge and lower for each negative one, which can be 100% of them, and that isn't added. The few drawn atoms leave the zero of the shifts with a hole unsure by about 0.04 eV, or 8% of a shift of 0.5 eV. In five defects' cells, a cutoff of 600 eV or four k-points moved r²SCAN's shifts by at most 0.01 eV, or 2% of their mean size. Between gases, such shifts were within about 5% of those of PySCF with all electrons, though each metal had only two or three gases. No larger cell was tried, and no second code has repeated a film.", "lab_check": "Against hydroxyls' measured O 1s shifts in eight crystalline hydroxides and oxyhydroxides, r²SCAN's were 14% (0.16 eV) off on average, mostly too small, which passes our bar of 25%. LAK's and HSE06's were 12% off. In amorphous InGaZnO₄, ZnGa₂O₄ and ZnAl₂O₄, seven separations of O 1s from a metal's line, less the same in that metal's own oxide, were 92% (0.23 eV) off in r²SCAN, which misses that bar, though the sources themselves scatter by 0.1 to 0.3 eV. The shifts of metal–metal bonds in GaSe and InSe had the right sign and were 33% too small, but are too few for a test. No shift at a vacancy or a hydride was checked.", "series": "XPS shifts: added H atoms in amorphous In–Zn oxide (In:Zn = 5:1)", "cell": {"name": "cell 6, site 133", "atoms_with_no_defect": "In60 Zn12 O102", "side_Å": 13.24, "film's_density_g/cm³": 6.63}, "charge": "+1", "hydrogen_is": "a hydroxyl", "atoms_within_4_Å_of_the_defect_or_described_below,_by_their_numbers_in_this_cell,_xyz_in_Å": "H 174: 0.00 0.00 0.00; O 155: 0.45 0.78 0.39; O 118: 0.20 -1.79 -0.64; In 41: 1.94 0.72 -1.30; In 24: 0.38 0.11 2.52; O 73: -2.12 1.31 -0.68; O 147: 0.24 0.60 -2.53; O 134: -0.98 -1.41 2.10; Zn 63: -2.61 0.05 0.96; In 45: -0.60 2.71 -0.20; In 16: -1.72 -0.30 -2.20; O 133: -2.55 -1.37 -0.45; In 40: -1.25 -2.78 0.62; In 44: 2.04 -2.41 0.38; O 105: 2.93 -1.06 -0.99; O 145: -1.96 1.01 2.57; O 136: 2.24 -1.18 2.31; O 97: 1.15 3.36 -1.11; O 140: 3.21 1.94 0.17; O 78: 1.31 1.86 3.01; In 46: 0.51 -2.97 -2.31", "atoms": [{"line": "O 1s of atom 155", "is": "a hydroxyl's O", "neighbours_(and_how_many_O_each_metal_has)": "In at 2.23 Å (6 O), In at 2.26 Å (5 O), In at 2.28 Å (5 O); H at 0.984 Å", "from_the_defect_Å": 0.98, "in_the_perfect_film": "In at 2.09 Å (5 O), In at 2.10 Å (6 O), In at 2.13 Å (5 O)", "moved_from_there_Å": 0.35, "initial-state_shift_in_r²SCAN_eV": 1.27, "of_which_the_change_from_the_perfect_film_eV": 1.68, "shift_with_the_hole_eV": {"r²SCAN": 1.95, "LAK": 2.1, "HSE06": 1.97}}, {"line": "In 3d of atom 45", "is": "the most changed metal within 4 Å", "neighbours": "O at 2.07, 2.08, 2.12, 2.19 and 2.28 Å; nearest metal In at 3.18 Å", "from_the_defect_Å": 2.79, "in_the_perfect_film": "O at 2.09, 2.10, 2.10, 2.16 and 2.22 Å; nearest metal In at 3.20 Å", "moved_from_there_Å": 0.06, "initial-state_shift_in_r²SCAN_eV": 0.41, "of_which_the_change_from_the_perfect_film_eV": 0.47, "shift_with_the_hole_eV": {"r²SCAN": 0.34, "LAK": 0.35, "HSE06": 0.38}}], "other_atoms_within_4_Å": {"columns": "the atom (and its neighbours), its distance from the defect in Å, its initial-state shift in r²SCAN, and the change in that from the perfect film, in eV", "rows": ["O 118 (In3) 1.91 -0.18 0.19", "In 41 (5 O) 2.44 -0.08 0.35", "In 24 (6 O) 2.55 0.03 0.26", "O 73 (In3Zn) 2.58 0.39 0.23", "O 147 (In3) 2.61 -0.32 0.17", "O 134 (In2Zn2) 2.71 -0.36 0.03", "Zn 63 (5 O) 2.78 0.49 0.19", "In 16 (6 O) 2.81 0.17 0.12", "O 133 (In3Zn) 2.93 0.15 0.06", "In 40 (6 O) 3.11 -0.02 0.06", "In 44 (6 O) 3.17 -0.12 0.09", "O 105 (In3) 3.27 -0.30 0.14", "O 145 (In2Zn2) 3.39 0.62 0.11", "O 136 (In4) 3.43 0.26 0.08", "O 97 (In3) 3.72 -0.01 0.30", "O 140 (In4) 3.75 0.23 0.25", "O 78 (In3) 3.78 0.04 0.27", "In 46 (5 O) 3.80 -0.31 0.07"]}, "initial-state_shifts_in_r²SCAN_of_the_cell's_101_O_other_than_a_hydroxyl's": {"mean_change_from_the_perfect_film_of_the_11_within_4_Å_eV": 0.17, "greatest_eV": {"here": 0.67, "at_the_same_sites_in_the_perfect_film": 0.65}, "number_over_+0.8_eV": {"here": 0, "at_the_same_sites_in_the_perfect_film": 0}}, "rough_addition_to_the_shifts_beside_the_defect_if_it_were_alone,_with_no_background_or_free_carriers,_as_a_point_charge_in_the_film's_calculated_static_permittivity_eV": 0.16, "mean_seconds_for_one_hole_on_16_vCPUs,_with_the_last_two_starting_from_r²SCAN's_orbitals": {"the start in PBEsol": 201, "r²SCAN": 292, "LAK": 426, "HSE06": 2167}, "run_times": ["r²SCAN ground state, with core levels and field gradients, in VASP, 2 runs (174 to 175 atoms): 580 to 717 s each on 16 vCPUs (AMD EPYC).", "single points with a core hole in r²SCAN, then LAK, then HSE06, in VASP, 2 runs (175 atoms): 2,681 to 3,496 s each on 16 vCPUs (AMD EPYC).", "LAK ground state, with core levels and field gradients, in VASP (175 atoms): 799 s on 16 vCPUs (AMD EPYC).", "HSE06 ground state, with core levels and field gradients, in VASP (175 atoms): 2,300 s on 16 vCPUs (AMD EPYC)."]}